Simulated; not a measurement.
{"step": "CH3CH(CH3)OH* → CH3CH(CH2)OH* + H*", "covered_by": "N(CH3)2*, 5 in the cell, or 4.5 a nm²", "face": "Mo(110)", "about": "Part of a network of reactions for the thermal atomic layer deposition of Mo on itself. The slab was cut from the crystal at rev-vdW-DF2's lattice (a = 3.149 Å), and is 6.7 Å thick, with its lowest 50% of atoms held. In rev-vdW-DF2's tests of this slab with Cl, CO and an adatom, a finer k-mesh than the energies' moved an energy of adsorption by up to 0.03 eV (1.5%), a wider cell (where the site was the same) by 0.02 eV (0.8%), and more held layers by 0.02 eV (0.9%), where the percentages are of those energies' mean size. ", "method": "Plane-wave PAW DFT in our DFT code. rev-vdW-DF2 made the structures and vibrations, from starts that learned potentials proposed, and r²SCAN+rVV10, optB88-vdW and RPBE are single points on those structures. optB88-vdW is close kin to rev-vdW-DF2, so their agreement shows little. RPBE has no dispersion, so it binds large fragments too weakly, to the slab and to each other. A star marks what is adsorbed. Energies are electronic, with no zero-point energy unless they say so. PET-MAD ran with D3 dispersion. The slab is Mo64, with its lowest 32 atoms held, in a cell of 1.12 nm² by 25 Å, with a dipole correction. Its k-mesh is 2×2 shifted for structures and 3×3 for energies, which are extrapolated from a Gaussian smearing of 0.2 eV. Each energy had a search for lower electronic states. rev-vdW-DF2's also tested for a magnet, and the other methods have spin only where it found one. In a bond or a structure the slab's atoms are marked (s) and the layer's (l), and z is from the slab's highest atom under the layer alone. Atoms count as bonded within 1.22 times the sum of their covalent radii plus 0.1 Å, and hollows of different stacking aren't told apart. Wavenumbers are with the slab held still, so by the reduced mass the stretch of a bond to one of its atoms is too low, by up to about half where that atom is much the lighter. The layer is held still too, so the stretch of a heavy atom's bond to one of its light atoms can be several times too low. The layer's copies are spectators, and whatever the equation names is added to them. Every structure has that same count, which stay whole on the slab but are arranged anew, and its energy is taken against the layer alone, as its own search arranged it, which needn't be the lowest way. What is added can squeeze the spectators into the rest of a small cell, which can cost more than on a wide face at this coverage. Only a metal atom that is added, bare or in a complex, may bond to spectators, and not if one of its ligands is their like. Any other bond to one counts as another species, and so as another step. Whether such a layer would form, or last at a process's temperature, isn't tested here. Each reactant and product is at its lowest found, in a cell of its own with the whole layer.", "the_layer_alone_in_rev-vdW-DF2": {"copies_by_their_bonds": {"N to 2 Mo": 3, "H to 1 Mo; N to 2 Mo": 2}}, "search": "The learned potential PET-MAD began 18 scans and 40 guesses with the bonds half made, tried tops in 112 further arrangements of the spectators, and refined the lowest. DFT tried 2 of its lowest paths, and a lower one may exist. Moves between sites, of the spectators too, are taken to be faster than the step.", "known_errors": ["Against 15 barriers of small molecules on Ru, Rh, Ir and NiAl, derived from measurements (three are those of functionals that match molecular beams, one of them RPBE), the mean absolute error was 0.41 eV (46% of the mean size) in rev-vdW-DF2, 0.50 (55%) in r²SCAN+rVV10, 0.35 (39%) in optB88-vdW and 0.16 (18%) in RPBE. On average rev-vdW-DF2 put the 7 from the gas 0.56 eV (77%) too low, the 5 splittings on the surface 0.29 eV (31%) too low and the 3 recombinations 0.28 eV (22%) too high. In rev-vdW-DF2, 29 differences between them of over 0.2 eV (0.87 on average) were 58% off, and 86% had the right sign. So rev-vdW-DF2 missed our pass mark (0.2 eV and 25%, with differences under 50% off and 85% right in sign). RPBE met it. Trends between faces are barely tested. No measured case had a halogen, a precursor or a large ligand, or was on Mo or a silicide.", "That check is of clean faces. Among spectators only two values were checked, water's binding among O on Ru and CO's barrier to burning among O on Rh (with 0.44 of a layer, against the measured 0.5), and the mean absolute error was 0.18 eV (20% of the mean size) in rev-vdW-DF2, 0.33 (37%) in r²SCAN+rVV10, 0.18 (21%) in optB88-vdW and 0.27 (30%) in RPBE. These are too few for a pass.", "A lower arrangement may exist. A fragment that is no step's reactant has seldom had such a start.", "Of 161 random states and tops on covered faces, a search twice as long from another seed found one lower by over 0.1 eV for 29 (18%), by 1.12 eV at most, and only a higher one for 25. It found one for 1 of the 2 that had none.", "In 14 random cases with no spin in the narrower cells, VASP's r²SCAN+rVV10 gave the saddles' heights over their two ends within 0.008 eV of this program's on average (1.0% of their mean size), and 0.04 eV at worst."], "outcome": "The top is a saddle that was converged on DFT's forces, with a negative curvature along its mode. DFT relaxations from its two sides gave the structures before and after it. Those could stop at 0.05 eV/Å, so either may be a shelf and no true minimum.", "top_above_the_reactants_eV": {"covered": {"rev-vdW-DF2": 1.0, "r²SCAN+rVV10": 0.87, "optB88-vdW": 1.07, "RPBE": 2.35, "range": "1.48 eV, 112% of their mean size (0.20 eV without RPBE)"}, "clean": {"rev-vdW-DF2": 0.69, "r²SCAN+rVV10": 0.69, "optB88-vdW": 0.77, "RPBE": 0.97}}, "top_above_the_free_molecule_eV": {"covered": {"rev-vdW-DF2": 0.67, "r²SCAN+rVV10": 0.5, "optB88-vdW": 0.62, "RPBE": 2.52, "range": "2.02 eV, 187% of their mean size (0.17 eV without RPBE)", "signs": "agree"}, "clean": {"rev-vdW-DF2": -0.34, "r²SCAN+rVV10": -0.5, "optB88-vdW": -0.31, "RPBE": 0.84}}, "rise_of_the_top_from_the_clean_face_eV": {"rev-vdW-DF2": 1.01, "r²SCAN+rVV10": 1.0, "optB88-vdW": 0.93, "RPBE": 1.68, "range": "0.75 eV, 65% of their mean size (0.08 eV without RPBE)", "signs": "agree"}, "rates": {"about": "By transition-state theory, at kT/h over the highest in free energy of the top and the two sides, with no tunnelling, diffusion or count of equivalent paths. Where two fragments meet, a constant is per site, and is to be multiplied by both coverages. The adsorbate's atoms vibrate harmonically on a rigid slab, with imaginary modes and those under 50 cm⁻¹ raised to that, which understates the entropy of what is loosely bound. They leave out the layer's own vibrations and the entropy of its arrangements. The products apart have no energy here, so no rise to them is counted.", "°C": [200, 300, 400], "forward": {"rev-vdW-DF2_zero_point_change_to_the_top_eV": -0.15, "rev-vdW-DF2_prefactor_over_the_top_at_300_°C_per_s": "3.1e+10", "log10_rate_constant_per_s": {"rev-vdW-DF2": [1.4, 2.9, 4.1], "r²SCAN+rVV10": [2.7, 4.1, 5.0], "optB88-vdW": [0.6, 2.3, 3.6], "RPBE": [-12.9, -8.9, -6.0], "range": [15.6, 13.0, 11.0], "range_without_RPBE": [2.1, 1.8, 1.4]}}, "from_the_gas": {"about": "Of an ideal gas that is trapped at every collision, and then either leaves or takes this step, on 15 sites a nm². It assumes a free way to where the path begins, which may be a ready hole in the layer, so the real chance may be orders of magnitude lower.", "collisions_per_site_and_s_at_10_Pa": [10000.0, 9500.0, 8700.0], "log10_chance_per_collision_if_the_way_in_is_free": {"rev-vdW-DF2": [-11.5, -10.3, -9.4], "r²SCAN+rVV10": [-9.6, -8.8, -8.1], "optB88-vdW": [-10.9, -9.8, -9.0], "RPBE": [-31.2, -26.5, -23.3], "range": [21.6, 17.7, 15.2], "range_without_RPBE": [1.9, 1.5, 1.3]}}}, "in_rev-vdW-DF2": {"apart": {"CH3CH(CH3)OH*": "it lies clear of the slab", "H*": "H to 3 Mo"}, "along_the_path": {"before": {"eV_against_the_top_on_the_structures_mesh": -0.46, "parting_C1–H4_Å": 1.11, "bonded": "O to 1 Mo"}, "top": {"eV_against_the_top_on_the_structures_mesh": 0.0, "parting_C1–H4_Å": 1.46, "bonded": "C to 1 Mo; H to 1 Mo; O to 1 Mo"}, "after": {"eV_against_the_top_on_the_structures_mesh": -1.03, "parting_C1–H4_Å": 2.71, "bonded": "C to 1 Mo; H to 3 Mo; O to 1 Mo"}}, "at_the_top": {"bonds_to_the_slab_Å": {"C1–Mo(s)": [2.42], "H4–Mo(s)": [1.83], "O11–Mo(s)": [2.32]}, "own_bonds_Å": {"C1–C5": 1.5, "C5–C7": 1.53, "C5–O11": 1.46}, "bader_charge_e": -0.38, "bader_charges_e": {"C1": -0.2, "C5": 0.45, "C7": 0.01, "O11": -1.1}, "work_function_eV": {"the_layer_alone": 3.07, "with_it": 2.76}, "wavenumbers_cm-1": "1100i 112 116 166 191 210 221 249 372 409 442 478 576 717 813 902 956 1006 1070 1105 1128 1235 1306 1350 1357 1374 1433 1441 1689 2905 2930 2970 2979 2993 3023 3521", "to_the_nearest_spectators_Å": ["H12–H(l) 1.76", "H12–H(l) 1.89", "H6–H(l) 1.92"], "structure_Å": "C1 0.00 0.00 2.18; H2 0.87 -0.25 2.80; H3 -0.01 1.10 2.07; H4 0.30 -1.08 1.24; C5 -1.25 -0.49 2.86; H6 -1.21 -1.59 2.89; C7 -1.45 0.02 4.28; H8 -1.44 1.11 4.33; H9 -2.41 -0.34 4.70; H10 -0.64 -0.37 4.92; O11 -2.38 -0.11 2.03; H12 -3.18 -0.58 2.34; Mo(s) -0.03 -0.07 -0.25; Mo(s) -2.76 -0.05 -0.26; H(l) -3.37 -2.22 2.95; H(l) -4.94 -0.34 2.97; H(l) 0.05 -3.01 3.12"}}, "notes": ["CH3CH(CH3)OH* is bound differently on the clean face (O to 2 Mo), so the two faces' values are of unlike states.", "In RPBE the reactant lies above the free molecule at this structure, so barriers and rates from that state mean little there."], "run_times": ["a search for a fragment's layers with the learned potential PET-MAD (136 atoms): 2,316 s on 16 vCPUs (AMD EPYC).", "anneals by molecular dynamics, and relaxations with a learned potential, and not DFT (109 atoms): 113 s on one shared H100.", "relaxations with a learned potential, and not DFT (109 atoms): 2 s on one shared H100.", "rev-vdW-DF2 relaxation of a slab in our DFT code, 5 runs (109 atoms): 74 to 183 s each on 16 vCPUs (AMD EPYC).", "rev-vdW-DF2 single point on a slab in our DFT code, with a search for lower electronic states, 3 runs (109 to 121 atoms): 50 to 560 s each on 16 vCPUs (AMD EPYC, Intel Xeon).", "a search for a fragment's poses with the learned potential PET-MAD (76 atoms): 435 s on 16 vCPUs (AMD EPYC).", "a search for a step's saddles with the learned potential PET-MAD, 2 runs (76 to 121 atoms): 461 to 3,804 s each on 16 vCPUs (AMD EPYC).", "a search for a fragment's poses among spectators with the learned potential PET-MAD (121 atoms): 799 s on 16 vCPUs (Intel Xeon).", "rev-vdW-DF2 search for a saddle and its ends in our DFT code, with the learned potential PET-MAD choosing the steps (121 atoms): 1,247 s on 16 vCPUs (Intel Xeon).", "r²SCAN+rVV10 single point on a slab in our DFT code, with a search for lower electronic states, 2 runs (109 to 121 atoms): 133 to 206 s each on 16 vCPUs (AMD EPYC).", "optB88-vdW single point on a slab in our DFT code, with a search for lower electronic states, 2 runs (109 to 121 atoms): 53 to 83 s each on 16 vCPUs (AMD EPYC).", "RPBE single point on a slab in our DFT code, with a search for lower electronic states, 2 runs (109 to 121 atoms): 45 to 74 s each on 16 vCPUs (AMD EPYC).", "rev-vdW-DF2 force constants of an adsorbate by finite differences in our DFT code, 2 runs (121 atoms): 654 to 990 s each on 16 vCPUs (AMD EPYC, Intel Xeon)."]}